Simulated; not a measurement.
{"formula": "Ba2CmTaO6", "space_group": "R-3", "property": "refractive index and optical absorption", "method": {"name": "r²SCAN by independent particles, moved to HSE06's gap, without excitons, local fields, phonons or spin–orbit coupling", "program": "dft", "known_error": "We have no test on magnets, and in our tests on 54 other crystals with direct gaps over 1.2 eV, it missed the refractive index measured below the gap by 3% on average."}, "notes": ["In a magnet one shift for all transitions is crude, and those within an ion's own shell, which colour many such crystals, are missing. If p, d or f levels of Cm form a band edge, spin–orbit coupling mixes them, which can brighten a weak or forbidden transition, though not one that parity forbids, and can shrink the spread between polarisations. r²SCAN misplaces the f levels of Cm, so the transitions from or to them are unreliable.", "Spin–orbit coupling, which is left out, narrows the band gap by an estimated 0.57 eV, and may move the onsets by as much.", "The onsets share the error of HSE06's gap. We have no test on such magnets, and in our tests on four magnetic dioxides of actinides HSE06 missed the measured gap by 0.3 eV on average.", "The remaining notes are on the crystal's structure and ground state.", "Nearly all the compounds of Cm from which the hull is built are copies of like elements' compounds, so a missing competing phase is likelier than usual.", "In a wide-gap oxide of Ti, V, Nb, Ta, Mo or W, the gap in r²SCAN is typically 0 to 15% below the measured edge of absorption, by our tests.", "With spin–orbit coupling a gap in r²SCAN is usually too narrow, so it needn't be nearer the real one than the gap without.", "r²SCAN can choose the wrong magnetic order, or give one to a crystal that really has none."], "caution": "Some of these results are doubtful; see the notes after them.", "values": {"refractive_index_at_long_wavelengths": 2.04, "electronic_permittivity": 4.16, "refractive_index_at_589_nm": 2.08, "refractive_index_at_589_nm_by_polarisation": {"across c": 2.09, "along c": 2.07}, "birefringence_at_long_wavelengths": 0.017, "birefringence_at_589_nm": 0.019, "abbe_number": 34, "onset_of_direct_absorption_at_1_per_μm_eV": 4.52, "onset_above_band_gap_eV": 0.05, "onset_of_direct_absorption_at_10_per_μm_eV": 4.64, "direct_absorption_at_589_nm_per_μm": 0, "efficiency_of_an_ideal_solar_cell_0.5_μm_thick_by_direct_absorption_percent": 0.0}, "structure": {"cell": {"a": 6.074, "c": 14.74}, "sites": [["Ba", "6c", 0, 0, 0.2509], ["Cm", "3a", 0, 0, 0], ["Ta", "3b", 0, 0, 0.5], ["O", "18f", 0.0272, 0.4655, 0.2446]], "relaxed_in": "r²SCAN", "starting_structure": "a guess, made by putting other elements into another crystal's structure, with its cell estimated from like compounds, by learned potentials and a fit to DFT's volumes"}, "ground_state": {"method": "r²SCAN", "program": "dft", "energy_above_hull_meV_per_atom": 0, "magnetic_order": "antiferromagnetic", "kind_of_order_is_decided_in_this_method": false}, "notes_on_the_results": {"notes": ["Every transition is moved up by 1.35 eV, which makes the least direct gap 4.47 eV, as in HSE06. That is also its band gap.", "The transition across r²SCAN's least direct gap is weak: its Kane energy 2|p|²/m is 0.17 eV, as a mean over polarisations (0.03 across c and 0.46 along c). The first transition at that point whose mean Kane energy is 1 eV or more lies 1.98 eV higher.", "Some polarisation reaches 1 per μm at 4.50 eV, and at 4.59 eV all of them do, a spread of 0.10 eV. By axis, it is first reached at 4.53 eV across c and 4.50 eV along c.", "Up to 11 eV, the mean ε₂, smoothed by 0.1 eV, has peaks of 1.4 at 4.8 eV, 1.4 at 5.3 eV, 7.1 at 7.2 eV and 4.7 at 8.7 eV.", "The order of its spins splits polarisations that the given structure makes alike, so the spread of the onsets is unsure, and the birefringence may owe something to that order.", "The remaining notes are on the crystal's structure and ground state.", "The magnetic order is undecided, since the lowest states are too close to rank with confidence.", "The gap depends on the order: in r²SCAN and on the same k-points, another state, with a net moment of 7.0 μB per formula unit, has a gap that is 0.32 eV narrower."]}, "run_times": {"this_property": ["HSE06 single point with band energies (20 atoms, 18 k-points, bands at 9 k-points, spin-polarised): 6.6 min on 16 vCPUs (Intel Xeon).", "r²SCAN single point with independent-particle optics, 2 runs (20 atoms, 108 k-points, spin-polarised): 91 s (1 k-point for the optics, 87 empty bands) and 2.1 h (119 empty bands, k·p interpolation between the k-points) on 16 vCPUs (Intel Xeon).", "Together these used 36 vCPU-hours."]}}